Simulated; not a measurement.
{"material": "amorphous SiO₂/largely crystalline HfO₂ with an oxide layer of 50% C and 50% Gd", "family": "dipole layers between amorphous silica and largely crystalline hafnia", "design": {"dopant": "Gd", "codopant": "C", "share": 50}, "added_cations_1e14_per_cm2": {"C": 3.63, "Gd": 3.63}, "method": "Learned potentials made this structure. NEP89 quenched the two films, and PET-MAD relaxed them, and then, with every mass set to 25 u, melted the middle of the stack at 5000 K, held it at 3200 K for 4.5 ps, cooled it to 1400 K in 9 ps and then to 100 K, and relaxed it. r²SCAN in VASP at 420 eV (PAW, Γ point, dipole correction) then relaxed it for up to 12 steps, towards 0.12 eV/Å. Atoms tagged 0 stayed where the potentials put them, and those tagged 2 moved as one body. A threshold shift is the vacuum step of a blank, which is the same stack with a layer of HfO₂, less this stack's. The learned potential is poor for open 4f shells, so it melted Y in place of Gd, and only the DFT relaxation tells the two apart. There Gd is trivalent, with its 4f electrons held in the core, so their levels are left out of the gap. In trials with C alone, no chain of bonds joined the silica to the hafnia in 12 of 16 cells. The shift of such a cell is that of two separate faces with the oxide between them, and not of a bonded gate stack. About half of the carbon was free CO₂. Our DFT code has no PAW file of Eu, Gd or Yb with 4f in the core, so VASP calculated these cells. The undoped ones are our DFT code's.", "check_against_measurements": "This method missed its check: for six elements, differences between mean shifts were 0.32 V off, where 0.25 was allowed and predicting no change gives 0.44. That supports a large change's direction, and not its size. The other quantities are unchecked. No measured shift was compared for C. Measured with Gd alone, in other stacks: about −0.35 V from a cap of unknown dose, though +0.11 V without the gate's silicon overlayer (Caraveo-Frescas et al., Applied Physics Letters, 2012).", "limits": "There is no silicon channel, gate metal or fixed charge, and the layer was put at the interface by hand. The potentials have no explicit long-range electrostatics. PET-MAD's energies favour large dipoles more than r²SCAN's do, so it probably exaggerates differences between layers. The slab's free faces can set its gap. The melt's height is fixed by an assumed volume for each oxide, which the added thickness mostly repeats.", "note": "This is one small glass. Its step scatters from glass to glass by 0.6 to 1.2 V, depending on the layer, so only the mean of many is a prediction. A state's shares are of its weight inside VASP's PAW spheres, and another division would give other shares.", "zero_of_the_shifts": "The blank only adds HfO₂ to HfO₂, which should shift nothing, yet its vacuum step lies 0.26 ± 0.05 V from that of the stack with no layer, for an unknown cause. So the zero of these shifts is unsure by about that much, and those from the blank were mostly more negative than the measured ones.", "threshold_shift_of_all_cells_V": {"mean": -0.53, "standard_error": 0.09, "cells": 125, "mean_from_the_stack_with_no_layer": -0.276}, "r2SCAN": {"vacuum_step_hafnia_less_silica_eV": -0.602, "slab_gap_eV": 4.05, "highest_filled_state_shares": {"O": 0.94, "Si": 0.0, "Hf": 0.06, "Gd": 0.0, "C": 0.0}, "lowest_empty_state_shares": {"O": 0.17, "Si": 0.0, "Hf": 0.76, "Gd": 0.05, "C": 0.02}, "threshold_shift_V": -1.304, "largest_force_left_eV_per_angstrom": 2.034, "dopants": {"C": {"effective_coordination_number": 2.46, "oxygen_bond_angstrom": 1.233, "share_of_its_oxygens_on_Si": 0.0, "share_of_its_oxygens_on_Hf": 0.2}, "Gd": {"effective_coordination_number": 5.54, "oxygen_bond_angstrom": 2.299, "share_of_its_oxygens_on_Si": 0.29, "share_of_its_oxygens_on_Hf": 0.48}}, "Si_O_Si_bridges": 46, "oxygens_on_one_Si": 4, "O_O_bonds": 0}, "structure_from_the_learned_potentials": {"cell_angstrom": [10.5, 10.5, 30.0], "elements": "O O O O O Si O Si O O O O Si O Si O Si O Si O O O O Si O Si Si Si O Si O O O Si O Si Si O Si Si O O Si O O Si O Si O O O O O O O Si Si O O O O Si O O O O O O Si O O Si O Hf O O O O Hf Hf O O Hf O O Hf O O Hf O Hf O O O O O Hf O Hf O O O O O O O Hf O O O Hf Hf Hf O O Hf O Hf Hf O O O Hf Hf Hf O O O O O O Hf Hf Hf O O Hf O O O O O O Hf O Gd O O O O O Gd Gd O C C C O O O O C O O O Gd", "tags": "0001011101010110011000000001011011100000001011011100110001011111101111011222212112112211212122221211222212212112211212122211112221121112111112121111111111111111111111", "positions_angstrom": [[1.98, 3.914, 8.036], [7.871, 2.614, 8.153], [5.545, 5.747, 6.658], [5.318, 7.675, 10.437], [4.013, 0.08, 6.077], [2.407, 3.681, 13.568], [3.383, 5.782, 10.032], [0.618, 5.568, 11.742], [9.98, 6.447, 5.276], [9.223, 1.949, 13.392], [4.756, 4.007, 8.425], [4.712, 0.7, 11.514], [0.583, 4.335, 8.765], [6.651, 9.855, 10.19], [2.997, 7.169, 10.862], [0.914, 9.46, 9.015], [7.845, 2.907, 6.538], [1.404, 4.372, 12.524], [2.309, 10.099, 9.563], [8.814, 4.104, 6.017], [8.344, 1.584, 5.703], [6.611, 7.559, 8.335], [1.002, 4.284, 5.622], [5.262, 9.753, 6.694], [1.362, 9.98, 6.501], [8.335, 0.04, 6.225], [10.143, 5.045, 6.116], [8.121, 2.182, 12.274], [5.351, 8.254, 6.07], [5.777, 7.378, 12.036], [7.51, 3.764, 12.336], [2.798, 0.661, 8.329], [1.552, 6.924, 11.566], [6.112, 10.363, 11.665], [2.998, 2.291, 12.891], [9.176, 7.733, 5.914], [5.084, 4.227, 6.856], [10.095, 8.07, 7.211], [2.203, 3.553, 6.448], [0.196, 9.522, 7.566], [6.27, 3.27, 6.288], [4.989, 9.603, 8.281], [3.403, 1.685, 11.427], [9.394, 0.018, 7.48], [8.599, 2.031, 10.72], [4.241, 4.369, 9.906], [2.123, 1.965, 6.143], [4.133, 6.345, 13.841], [7.068, 0.93, 12.423], [5.569, 4.593, 10.803], [6.756, 10.362, 6.565], [8.835, 9.25, 5.296], [5.817, 7.031, 17.268], [6.057, 8.943, 12.516], [10.26, 2.956, 8.938], [2.582, 0.539, 6.73], [6.294, 7.138, 6.787], [2.972, 8.659, 10.133], [7.734, 7.048, 6.106], [5.747, 6.44, 13.514], [8.139, 4.478, 9.907], [7.124, 4.829, 11.113], [9.762, 5.874, 12.514], [3.603, 4.813, 13.784], [2.274, 0.642, 10.824], [10.331, 5.324, 7.718], [3.547, 3.013, 10.488], [0.575, 5.041, 10.195], [8.724, 3.003, 9.446], [3.96, 7.136, 12.276], [3.7, 4.014, 6.039], [5.911, 8.687, 9.302], [9.173, 7.442, 17.353], [1.896, 7.366, 23.196], [5.393, 0.682, 24.724], [0.145, 0.996, 22.898], [5.392, 3.49, 24.662], [9.164, 2.751, 16.234], [8.896, 2.115, 23.192], [10.491, 9.155, 17.48], [7.734, 7.658, 14.949], [1.893, 0.683, 24.719], [1.891, 6.469, 19.58], [0.728, 10.252, 19.2], [5.397, 8.743, 24.67], [5.396, 7.367, 23.201], [2.21, 4.706, 20.421], [7.425, 3.715, 15.122], [3.646, 10.031, 24.296], [1.845, 2.184, 20.974], [0.147, 10.033, 24.294], [6.613, 2.242, 18.66], [3.645, 0.997, 22.904], [8.896, 5.93, 24.722], [5.39, 5.929, 24.724], [7.149, 8.775, 22.719], [7.375, 8.301, 16.712], [0.145, 6.249, 22.902], [6.971, 3.348, 20.216], [5.419, 2.345, 21.124], [1.894, 5.929, 24.717], [3.645, 6.25, 22.902], [1.892, 3.49, 24.657], [7.144, 6.25, 22.909], [7.467, 5.244, 19.412], [3.638, 3.519, 22.707], [0.142, 4.779, 24.286], [3.414, 10.29, 17.792], [0.145, 8.77, 22.716], [3.664, 7.079, 18.854], [10.499, 9.046, 20.733], [3.641, 4.78, 24.288], [5.394, 2.115, 23.195], [5.722, 10.264, 19.891], [3.67, 2.086, 18.87], [7.146, 10.033, 24.3], [1.701, 7.66, 21.11], [1.894, 2.114, 23.188], [7.06, 9.1, 20.664], [1.898, 8.741, 24.665], [8.894, 3.491, 24.66], [0.14, 3.521, 22.703], [5.291, 0.727, 18.286], [3.684, 3.252, 20.554], [0.321, 3.461, 20.397], [0.877, 0.414, 16.66], [7.143, 3.524, 22.709], [7.145, 1.0, 22.91], [8.897, 8.742, 24.674], [8.821, 10.06, 20.577], [8.89, 9.898, 16.537], [7.143, 4.78, 24.293], [5.62, 6.47, 19.281], [1.93, 1.056, 18.328], [9.015, 7.513, 21.034], [8.9, 0.684, 24.721], [8.947, 6.602, 19.213], [0.269, 7.832, 19.092], [5.696, 7.472, 20.997], [5.903, 9.758, 16.964], [5.015, 2.105, 16.19], [3.654, 8.773, 22.714], [8.925, 2.828, 20.742], [8.896, 7.369, 23.202], [9.556, 9.306, 11.368], [0.619, 4.119, 16.59], [0.894, 6.215, 15.353], [4.917, 4.4, 16.479], [1.638, 6.015, 17.408], [1.467, 8.062, 16.517], [0.849, 2.825, 18.443], [8.084, 5.875, 13.916], [4.047, 8.296, 16.921], [9.139, 4.906, 15.822], [8.505, 3.765, 15.718], [1.318, 6.759, 16.366], [4.993, 3.263, 16.323], [10.361, 9.663, 13.512], [5.062, 4.61, 19.9], [3.68, 7.248, 15.04], [10.425, 5.239, 19.461], [9.963, 9.481, 12.423], [7.176, 6.396, 11.642], [1.715, 3.288, 14.981], [7.314, 7.959, 19.019], [9.764, 0.896, 15.183]]}, "structure_after_r2SCAN": {"cell_angstrom": [10.5, 10.5, 30.0], "elements": "O O O O O Si O Si O O O O Si O Si O Si O Si O O O O Si O Si Si Si O Si O O O Si O Si Si O Si Si O O Si O O Si O Si O O O O O O O Si Si O O O O Si O O O O O O Si O O Si O Hf O O O O Hf Hf O O Hf O O Hf O O Hf O Hf O O O O O Hf O Hf O O O O O O O Hf O O O Hf Hf Hf O O Hf O Hf Hf O O O Hf Hf Hf O O O O O O Hf Hf Hf O O Hf O O O O O O Hf O Gd O O O O O Gd Gd O C C C O O O O C O O O Gd", "tags": "0001011101010110011000000001011011100000001011011100110001011111101111011222212112112211212122221211222212212112211212122211112221121112111112121111111111111111111111", "positions_angstrom": [[1.98, 3.914, 8.036], [7.871, 2.614, 8.153], [5.545, 5.747, 6.658], [5.287, 7.715, 10.416], [4.013, 0.08, 6.077], [2.557, 3.748, 13.524], [3.462, 5.807, 9.981], [0.792, 5.644, 11.68], [9.98, 6.447, 5.276], [9.368, 2.047, 13.273], [4.756, 4.007, 8.425], [4.765, 0.709, 11.489], [0.583, 4.335, 8.765], [6.696, 9.859, 10.175], [3.166, 7.218, 10.809], [0.914, 9.46, 9.015], [7.845, 2.907, 6.538], [1.664, 4.487, 12.426], [2.308, 10.12, 9.568], [8.814, 4.104, 6.017], [8.344, 1.584, 5.703], [6.611, 7.559, 8.335], [1.002, 4.284, 5.622], [5.262, 9.753, 6.694], [1.362, 9.98, 6.501], [8.335, 0.04, 6.225], [10.143, 5.045, 6.116], [8.171, 2.213, 12.249], [5.351, 8.254, 6.07], [5.893, 7.397, 11.986], [7.556, 3.782, 12.3], [2.798, 0.661, 8.329], [1.706, 6.994, 11.497], [6.182, 10.397, 11.659], [3.076, 2.308, 12.896], [9.176, 7.733, 5.914], [5.084, 4.227, 6.856], [10.095, 8.07, 7.211], [2.203, 3.553, 6.448], [0.196, 9.522, 7.566], [6.27, 3.27, 6.288], [4.989, 9.603, 8.281], [3.458, 1.694, 11.422], [9.394, 0.018, 7.48], [8.568, 2.007, 10.676], [4.289, 4.384, 9.91], [2.123, 1.965, 6.143], [4.358, 6.339, 13.812], [7.114, 0.965, 12.434], [5.622, 4.631, 10.792], [6.756, 10.362, 6.565], [8.835, 9.25, 5.296], [6.653, 7.45, 16.857], [6.103, 8.965, 12.484], [10.26, 2.956, 8.938], [2.582, 0.539, 6.73], [6.294, 7.138, 6.787], [3.037, 8.718, 10.102], [7.734, 7.048, 6.106], [5.966, 6.46, 13.469], [8.18, 4.49, 9.879], [7.184, 4.854, 11.099], [9.939, 5.906, 12.458], [3.798, 4.813, 13.836], [2.307, 0.674, 10.826], [10.331, 5.324, 7.718], [3.604, 3.03, 10.5], [0.656, 5.065, 10.167], [8.726, 3.002, 9.438], [4.117, 7.066, 12.251], [3.7, 4.014, 6.039], [5.934, 8.712, 9.286], [9.966, 7.91, 16.95], [2.78, 7.764, 22.748], [6.278, 1.081, 24.275], [1.03, 1.395, 22.449], [6.277, 3.888, 24.213], [9.569, 3.221, 16.208], [9.781, 2.514, 22.743], [11.296, 9.6, 17.13], [8.302, 8.168, 14.569], [2.778, 1.082, 24.27], [2.747, 6.868, 19.129], [1.649, 10.592, 18.87], [6.281, 9.142, 24.222], [6.281, 7.766, 22.752], [2.999, 5.103, 19.97], [7.815, 4.137, 15.078], [4.531, 10.43, 23.847], [2.717, 2.594, 20.549], [1.032, 10.432, 23.845], [7.422, 2.704, 18.238], [4.529, 1.396, 22.455], [9.78, 6.329, 24.273], [6.275, 6.328, 24.275], [8.034, 9.174, 22.27], [8.187, 8.826, 16.365], [1.03, 6.648, 22.453], [7.82, 3.77, 19.804], [6.27, 2.764, 20.687], [2.778, 6.328, 24.268], [4.529, 6.649, 22.453], [2.776, 3.889, 24.208], [8.029, 6.649, 22.46], [8.301, 5.651, 18.99], [4.523, 3.918, 22.258], [1.027, 5.178, 23.838], [4.285, 10.664, 17.541], [1.029, 9.169, 22.267], [4.517, 7.485, 18.478], [11.381, 9.383, 20.301], [4.526, 5.178, 23.839], [6.278, 2.514, 22.746], [6.613, 10.693, 19.526], [4.518, 2.532, 18.462], [8.031, 10.432, 23.851], [2.569, 8.028, 20.669], [2.778, 2.513, 22.739], [7.931, 9.489, 20.238], [2.783, 9.14, 24.217], [9.778, 3.89, 24.212], [1.025, 3.92, 22.254], [6.129, 1.152, 17.945], [4.547, 3.693, 20.138], [1.168, 3.855, 20.011], [1.769, 0.753, 16.384], [8.028, 3.923, 22.26], [8.03, 1.399, 22.462], [9.781, 9.141, 24.225], [9.706, 10.374, 20.025], [9.699, 10.394, 16.249], [8.028, 5.179, 23.844], [6.481, 6.873, 18.867], [2.8, 1.422, 18.015], [9.886, 7.863, 20.605], [9.784, 1.082, 24.272], [9.766, 7.012, 18.777], [1.116, 8.171, 18.664], [6.57, 7.868, 20.574], [6.72, 10.23, 16.606], [5.58, 2.475, 15.804], [4.538, 9.172, 22.265], [9.772, 3.238, 20.352], [9.781, 7.768, 22.753], [9.788, 9.263, 11.718], [0.989, 4.661, 16.603], [1.418, 6.542, 15.069], [5.324, 4.733, 16.365], [2.496, 6.442, 17.0], [2.136, 8.455, 16.082], [1.598, 3.112, 18.124], [8.333, 6.177, 13.871], [4.847, 8.684, 16.557], [9.442, 5.4, 15.897], [8.876, 4.217, 15.731], [2.018, 7.145, 15.978], [5.489, 3.614, 16.092], [11.001, 10.009, 13.612], [5.909, 5.04, 19.522], [4.034, 7.356, 14.945], [11.202, 5.538, 18.845], [10.388, 9.635, 12.659], [7.26, 6.459, 11.51], [1.729, 3.409, 14.878], [8.134, 8.342, 18.6], [10.578, 1.582, 15.024]]}, "run_times": ["melt and quench of 2 cells with the learned potential PET-MAD, 64 runs (166 atoms): 3,452 to 7,091 s each on 4 vCPUs (AMD EPYC).", "r²SCAN relaxation in VASP, 126 runs (166 atoms): 1,033 to 8,499 s each on 16 vCPUs (AMD EPYC, Intel Xeon).", "HSE06 single point in VASP, 4 runs (166 atoms): 1,476 to 3,916 s each on 16 vCPUs (AMD EPYC)."]}